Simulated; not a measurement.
{"material": "amorphous SiO₂/largely crystalline HfO₂ with an oxide layer of 50% Ba and 50% V", "family": "dipole layers between amorphous silica and largely crystalline hafnia", "design": {"dopant": "Ba", "codopant": "V", "share": 50}, "added_cations_1e14_per_cm2": {"Ba": 3.63, "V": 3.63}, "method": "Learned potentials made this structure. NEP89 quenched the two films, and PET-MAD relaxed them, and then, with every mass set to 25 u, melted the middle of the stack at 5000 K, held it at 3200 K for 4.5 ps, cooled it to 1400 K in 9 ps and then to 100 K, and relaxed it. r²SCAN at 500 eV (PAW, Γ point, dipole correction) then relaxed it for up to 12 steps, towards 0.12 eV/Å. Atoms tagged 0 stayed where the potentials put them, and those tagged 2 moved as one body. The undoped stacks' and crystalline oxides' values were calculated beforehand in the DFT code, with the same PAW files. A threshold shift is the vacuum step of a blank, which is the same stack with a layer of HfO₂, less this stack's.", "check_against_measurements": "This method missed its check: for six elements, differences between mean shifts were 0.32 V off, where 0.25 was allowed and predicting no change gives 0.44. That supports a large change's direction, and not its size. The other quantities are unchecked. No measured shift was compared for Ba. No measured shift was compared for V.", "limits": "There is no silicon channel, gate metal or fixed charge, and the layer was put at the interface by hand. The potentials have no explicit long-range electrostatics. PET-MAD's energies favour large dipoles more than r²SCAN's do, so it probably exaggerates differences between layers. The slab's free faces can set its gap. The melt's height is fixed by an assumed volume for each oxide, which the added thickness mostly repeats.", "note": "This is one small glass. Its step scatters from glass to glass by 0.6 to 1.2 V, depending on the layer, so only the mean of many is a prediction. A state's shares are as the DFT code divides it among the atoms, and another division would give other shares.", "zero_of_the_shifts": "The blank only adds HfO₂ to HfO₂, which should shift nothing, yet its vacuum step lies 0.26 ± 0.05 V from that of the stack with no layer, for an unknown cause. So the zero of these shifts is unsure by about that much, and those from the blank were mostly more negative than the measured ones.", "threshold_shift_of_all_cells_V": {"mean": -0.621, "standard_error": 0.083, "cells": 127, "mean_from_the_stack_with_no_layer": -0.362}, "r2SCAN": {"vacuum_step_hafnia_less_silica_eV": -0.507, "slab_gap_eV": 2.818, "highest_filled_state_shares": {"O": 0.95, "Si": 0.0, "Hf": 0.04, "Ba": 0.01, "V": 0.01}, "lowest_empty_state_shares": {"O": 0.25, "Si": 0.0, "Hf": 0.05, "Ba": 0.0, "V": 0.7}, "threshold_shift_V": -0.377, "largest_force_left_eV_per_angstrom": 0.054, "dopants": {"Ba": {"effective_coordination_number": 5.49, "oxygen_bond_angstrom": 2.727, "share_of_its_oxygens_on_Si": 0.08, "share_of_its_oxygens_on_Hf": 0.75}, "V": {"effective_coordination_number": 3.81, "oxygen_bond_angstrom": 1.713, "share_of_its_oxygens_on_Si": 0.06, "share_of_its_oxygens_on_Hf": 0.62}}, "Si_O_Si_bridges": 47, "oxygens_on_one_Si": 2, "O_O_bonds": 0}, "structure_from_the_learned_potentials": {"cell_angstrom": [10.5, 10.5, 30.0], "elements": "O Si O O O O Si O O O Si O O Si O O Si Si Si O O Si O O O Si Si O Si O O O Si O O Si Si O O Si O Si O Si O O O O Si Si O O Si O O Si O O Si O O O O O O O Si O O O Si O O O Hf O O O O O Hf O O Hf O O Hf O O O Hf O O O Hf O O O Hf O Hf O O O O O O O O O O O Hf O O Hf Hf Hf O O Hf O O Hf Hf Hf Hf Hf Hf Hf O O O Hf Hf Hf O O O O O O Hf O O O Ba O O V O Ba O O O V O O Ba O O V V O O Ba", "tags": "0100100010110011011101001011001101001001100010000001001000010111011011111122122211121122122121122121112221121222221121222221212221111111211112121111111111111111111111", "positions_angstrom": [[7.891, 5.193, 6.462], [9.32, 1.84, 10.507], [6.822, 0.282, 8.191], [1.609, 0.13, 8.142], [1.733, 1.54, 10.502], [0.536, 1.276, 6.02], [8.693, 3.921, 7.126], [8.406, 7.182, 8.163], [3.477, 8.84, 12.023], [0.491, 7.145, 8.055], [8.863, 4.712, 10.22], [7.795, 1.759, 10.006], [2.058, 3.404, 5.512], [9.74, 7.282, 9.102], [9.739, 6.104, 10.248], [7.033, 8.878, 10.07], [4.563, 2.6, 8.4], [2.157, 8.003, 11.632], [3.753, 4.01, 10.874], [7.341, 5.093, 10.6], [5.439, 8.671, 7.895], [9.836, 9.408, 11.276], [3.94, 5.146, 5.373], [1.858, 6.798, 5.782], [4.996, 4.782, 11.644], [4.308, 0.776, 6.072], [6.011, 5.91, 10.997], [0.806, 8.962, 11.831], [6.03, 9.64, 9.045], [7.02, 7.79, 5.989], [5.91, 9.694, 12.282], [3.664, 0.855, 12.123], [7.302, 1.797, 8.458], [9.781, 8.75, 9.8], [4.41, 7.724, 5.627], [0.564, 7.515, 6.459], [6.995, 8.641, 11.684], [9.622, 7.086, 5.831], [4.414, 2.258, 5.323], [2.353, 1.815, 12.026], [9.665, 0.538, 11.451], [1.221, 1.483, 8.944], [6.127, 2.892, 8.498], [3.434, 6.524, 6.109], [1.389, 1.76, 13.322], [3.928, 3.719, 7.446], [5.436, 10.142, 5.714], [4.317, 1.161, 7.663], [8.194, 6.815, 6.582], [3.628, 3.622, 5.857], [8.135, 2.38, 7.174], [2.984, 5.054, 9.926], [0.884, 2.815, 6.441], [3.536, 6.479, 7.719], [10.116, 1.54, 9.133], [1.424, 10.497, 6.52], [8.848, 4.271, 8.686], [2.868, 0.084, 5.784], [5.616, 8.594, 6.278], [7.325, 2.203, 16.039], [0.703, 9.109, 6.201], [6.488, 7.116, 11.985], [2.882, 3.368, 12.049], [4.801, 10.166, 10.003], [10.112, 3.799, 6.352], [4.09, 2.738, 9.924], [3.51, 6.472, 9.336], [1.507, 2.741, 7.957], [5.083, 6.586, 9.831], [8.561, 8.846, 12.177], [4.461, 10.058, 11.606], [2.501, 7.535, 10.088], [6.848, 8.477, 20.415], [1.542, 9.019, 19.74], [10.1, 0.657, 23.148], [8.352, 10.041, 22.861], [5.289, 3.615, 17.401], [6.6, 9.719, 24.672], [8.351, 7.317, 22.669], [8.348, 2.067, 22.661], [8.43, 2.485, 20.561], [9.117, 4.233, 17.637], [10.112, 6.104, 21.06], [4.849, 8.571, 24.25], [9.788, 0.66, 20.944], [4.302, 8.829, 19.694], [1.349, 8.573, 24.253], [1.348, 4.794, 22.863], [7.114, 10.142, 14.772], [4.849, 10.042, 22.858], [8.349, 3.318, 24.247], [6.283, 10.374, 18.664], [8.35, 4.792, 22.861], [0.198, 1.559, 16.273], [8.128, 9.982, 19.708], [3.1, 2.026, 24.617], [3.104, 7.277, 24.626], [9.264, 2.379, 14.296], [6.599, 5.906, 23.152], [6.861, 0.742, 21.006], [10.276, 2.558, 18.027], [7.206, 4.829, 16.019], [4.847, 4.794, 22.862], [6.596, 7.278, 24.62], [6.598, 2.026, 24.615], [3.072, 6.313, 20.835], [0.989, 6.274, 18.583], [4.846, 7.318, 22.666], [3.111, 0.564, 21.073], [4.847, 2.068, 22.661], [10.096, 2.025, 24.62], [1.349, 10.043, 22.86], [3.099, 0.657, 23.146], [1.346, 7.32, 22.671], [7.015, 3.411, 19.374], [6.752, 4.892, 17.99], [8.351, 8.57, 24.252], [10.488, 5.576, 16.974], [3.098, 9.719, 24.673], [1.346, 2.07, 22.663], [4.848, 3.318, 24.247], [10.101, 9.717, 24.676], [10.097, 7.275, 24.629], [1.22, 7.166, 20.328], [10.099, 5.908, 23.155], [1.267, 0.325, 20.367], [1.348, 3.32, 24.249], [6.601, 0.655, 23.145], [3.098, 5.908, 23.154], [0.614, 2.945, 14.877], [8.12, 6.526, 18.575], [10.015, 3.298, 19.985], [4.629, 1.712, 19.209], [8.343, 7.006, 20.604], [5.008, 7.122, 20.421], [4.992, 0.121, 20.305], [6.598, 4.466, 24.675], [6.619, 5.958, 21.068], [1.341, 1.589, 18.913], [8.483, 1.414, 18.748], [8.555, 9.348, 17.733], [10.098, 4.466, 24.677], [6.234, 1.831, 17.976], [3.097, 4.466, 24.677], [1.95, 6.794, 12.684], [9.483, 8.554, 20.165], [9.563, 10.177, 14.923], [9.301, 7.225, 16.208], [2.166, 4.454, 14.446], [2.229, 6.172, 14.381], [5.136, 0.791, 16.433], [4.97, 4.252, 14.598], [1.121, 3.861, 16.979], [1.225, 6.735, 15.607], [9.494, 3.406, 11.029], [8.116, 7.761, 17.27], [3.754, 6.63, 14.84], [5.231, 6.101, 18.718], [4.45, 8.737, 17.06], [5.58, 1.824, 13.869], [9.879, 4.634, 15.053], [6.282, 1.049, 15.133], [8.257, 3.785, 14.927], [7.488, 4.175, 13.574], [6.62, 7.657, 16.592], [3.164, 3.828, 19.006]]}, "structure_after_r2SCAN": {"cell_angstrom": [10.5, 10.5, 30.0], "elements": "O Si O O O O Si O O O Si O O Si O O Si Si Si O O Si O O O Si Si O Si O O O Si O O Si Si O O Si O Si O Si O O O O Si Si O O Si O O Si O O Si O O O O O O O Si O O O Si O O O Hf O O O O O Hf O O Hf O O Hf O O O Hf O O O Hf O O O Hf O Hf O O O O O O O O O O O Hf O O Hf Hf Hf O O Hf O O Hf Hf Hf Hf Hf Hf Hf O O O Hf Hf Hf O O O O O O Hf O O O Ba O O V O Ba O O O V O O Ba O O V V O O Ba", "tags": "0100100010110011011101001011001101001001100010000001001000010111011011111122122211121122122121122121112221121222221121222221212221111111211112121111111111111111111111", "positions_angstrom": [[7.891, 5.193, 6.462], [9.308, 1.845, 10.524], [6.822, 0.282, 8.191], [1.609, 0.13, 8.142], [1.807, 1.445, 10.472], [0.536, 1.276, 6.02], [8.693, 3.921, 7.126], [8.406, 7.182, 8.163], [3.446, 9.015, 12.024], [0.491, 7.145, 8.055], [8.855, 4.719, 10.221], [7.794, 1.752, 10.001], [2.058, 3.404, 5.512], [9.74, 7.282, 9.102], [9.734, 6.113, 10.248], [7.026, 8.869, 10.063], [4.563, 2.6, 8.4], [2.208, 8.087, 11.581], [3.71, 4.068, 10.834], [7.315, 5.106, 10.517], [5.439, 8.671, 7.895], [9.84, 9.396, 11.241], [3.94, 5.146, 5.373], [1.858, 6.798, 5.782], [4.979, 4.8, 11.59], [4.308, 0.776, 6.072], [6.007, 5.925, 10.952], [0.812, 8.963, 11.814], [6.03, 9.64, 9.045], [7.02, 7.79, 5.989], [5.95, 9.676, 12.308], [3.871, 1.004, 12.096], [7.302, 1.797, 8.458], [9.806, 8.768, 9.754], [4.41, 7.724, 5.627], [0.564, 7.515, 6.459], [7.021, 8.618, 11.677], [9.622, 7.086, 5.831], [4.414, 2.258, 5.323], [2.46, 1.805, 11.952], [9.672, 0.525, 11.441], [1.221, 1.483, 8.944], [6.127, 2.892, 8.498], [3.434, 6.524, 6.109], [1.582, 1.645, 13.288], [3.928, 3.719, 7.446], [5.436, 10.142, 5.714], [4.317, 1.161, 7.663], [8.194, 6.815, 6.582], [3.628, 3.622, 5.857], [8.135, 2.38, 7.174], [2.944, 5.138, 9.919], [0.884, 2.815, 6.441], [3.536, 6.479, 7.719], [10.127, 1.561, 9.157], [1.424, 10.497, 6.52], [8.848, 4.271, 8.686], [2.868, 0.084, 5.784], [5.616, 8.594, 6.278], [7.702, 2.6, 15.65], [0.703, 9.109, 6.201], [6.481, 7.104, 11.965], [2.773, 3.407, 11.941], [4.83, 10.196, 10.001], [10.112, 3.799, 6.352], [4.067, 2.793, 9.902], [3.513, 6.532, 9.323], [1.507, 2.741, 7.957], [5.085, 6.62, 9.801], [8.595, 8.767, 12.105], [4.541, 10.13, 11.607], [2.559, 7.663, 10.032], [7.236, 8.689, 20.04], [1.928, 9.243, 19.384], [10.483, 0.844, 22.743], [8.736, 10.228, 22.456], [5.682, 3.842, 17.018], [6.984, 9.906, 24.268], [8.734, 7.504, 22.264], [8.731, 2.255, 22.256], [8.743, 2.677, 20.198], [9.451, 4.424, 17.268], [10.487, 6.308, 20.67], [5.232, 8.758, 23.845], [10.153, 0.853, 20.538], [4.697, 9.03, 19.266], [1.732, 8.76, 23.848], [1.732, 4.982, 22.458], [7.932, 10.519, 14.312], [5.232, 10.229, 22.453], [8.732, 3.506, 23.842], [6.702, 10.564, 18.247], [8.733, 4.979, 22.456], [0.583, 1.731, 16.023], [8.533, 10.18, 19.325], [3.484, 2.213, 24.212], [3.487, 7.464, 24.221], [9.659, 2.716, 14.064], [6.983, 6.093, 22.747], [7.238, 0.949, 20.598], [10.621, 2.764, 17.749], [7.609, 5.206, 15.681], [5.23, 4.981, 22.457], [6.979, 7.465, 24.216], [6.982, 2.214, 24.21], [3.472, 6.518, 20.44], [1.383, 6.45, 18.28], [5.229, 7.506, 22.261], [3.517, 0.767, 20.669], [5.23, 2.255, 22.256], [10.479, 2.212, 24.215], [1.732, 10.23, 22.456], [3.482, 0.844, 22.741], [1.729, 7.508, 22.266], [7.358, 3.588, 18.992], [7.15, 5.103, 17.64], [8.734, 8.758, 23.847], [10.842, 5.814, 16.703], [3.481, 9.906, 24.268], [1.729, 2.257, 22.258], [5.231, 3.506, 23.842], [10.484, 9.904, 24.272], [10.48, 7.462, 24.224], [1.607, 7.393, 19.985], [10.482, 6.096, 22.75], [1.656, 0.543, 20.016], [1.731, 3.508, 23.844], [6.984, 0.842, 22.74], [3.481, 6.096, 22.749], [0.998, 3.146, 14.691], [8.531, 6.782, 18.118], [10.332, 3.517, 19.659], [4.987, 1.852, 18.696], [8.73, 7.209, 20.196], [5.396, 7.334, 20.018], [5.376, 0.322, 19.87], [6.982, 4.654, 24.27], [7.007, 6.146, 20.642], [1.734, 1.835, 18.593], [8.852, 1.626, 18.36], [9.024, 9.58, 17.351], [10.482, 4.653, 24.272], [6.634, 2.01, 17.525], [3.48, 4.654, 24.272], [2.123, 6.829, 12.578], [9.882, 8.746, 19.766], [10.334, 10.248, 14.65], [9.831, 7.509, 15.82], [2.68, 4.53, 14.319], [2.687, 6.247, 14.213], [5.731, 0.951, 15.89], [5.446, 4.316, 14.382], [1.453, 4.066, 16.705], [1.82, 6.864, 15.507], [9.489, 3.412, 11.017], [8.565, 8.028, 16.815], [4.241, 6.733, 14.468], [5.656, 6.384, 18.276], [4.911, 8.957, 16.641], [6.256, 2.014, 13.33], [10.364, 4.961, 14.739], [6.938, 1.311, 14.646], [8.724, 4.175, 14.621], [7.974, 4.555, 13.251], [7.127, 8.056, 16.026], [3.531, 4.04, 18.606]]}, "run_times": ["melt and quench of 2 cells with the learned potential PET-MAD, 64 runs (166 atoms): 2,913 to 5,235 s each on 4 vCPUs (AMD EPYC, Intel Xeon).", "r²SCAN relaxation, 128 runs (166 atoms): 122 to 1,188 s each on 16 vCPUs (AMD EPYC, Intel Xeon).", "HSE06 single point, 4 runs (166 atoms): 581 to 1,053 s each on 16 vCPUs (AMD EPYC)."]}